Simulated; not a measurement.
{"formula": "LuNi2B2C", "space_group": "I4/mmm", "property": "the elastic constants, and the bulk, shear and Young's moduli", "method": {"name": "small strains, starting from the crystal as relaxed in r²SCAN", "program": "VASP 6.6.1", "run_in": "r²SCAN", "as_run": ["VASP strained the relaxed crystal, in r²SCAN."], "in_general": "The cell is strained slightly along each independent direction, its atoms are relaxed, and the elastic constants are read from the stresses, in the ground state's own method and magnetic order. The moduli are Hill's means for a dense polycrystal at 0 K. They say how a perfect crystal gives at first, and nothing of when it yields or breaks. Our DFT code, VASP or ABINIT gives the forces and stresses, and our own scripts fit the constants to them. Outside our DFT code they also relax the atoms, and they correct VASP's stress for its cutoff."}, "notes": ["VASP strained the relaxed crystal, in r²SCAN."], "structure": {"cell": {"a": 3.446, "c": 10.537}, "sites": [["Lu", "2a", 0, 0, 0], ["Ni", "4d", 0, 0.5, 0.25], ["B", "4e", 0, 0, 0.3589], ["C", "2b", 0, 0, 0.5]], "relaxed_in": "r²SCAN", "starting_structure": "a calculated one from the Materials Project"}, "values": {"bulk_modulus_in_GPa": 204, "shear_modulus_in_GPa": 84, "Young's_modulus_in_GPa": 221}, "notes_on_the_results": {"notes": ["Elastic constants in GPa (atoms relaxed under strains of about 2%, x along a and y in the plane of a and b): C₁₁ = 306, C₁₂ = 173, C₁₃ = 135, C₃₃ = 334, C₄₄ = 61.8, C₆₆ = 156.", "A polycrystal, by Hill's mean: bulk modulus 204 GPa, shear modulus 83.9 GPa, Young's modulus 221 GPa, Poisson's ratio 0.32."]}, "run_times": {"this_calculation": ["The learned potential PET-OMat, finite-difference Hessian to precondition DFT's relaxation, 4 runs (6 atoms): 8 s each on 4 vCPUs (Intel Xeon), summing to 32 s.", "VASP, r²SCAN relaxation in a fixed cell for the elastic constants, 4 runs (6 atoms, 20×20×20 k-mesh, 3 steps): 27 to 72 min each on 32 vCPUs, summing to 3.1 h.", "Together these used 99 vCPU-hours."]}}